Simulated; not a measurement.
{"formula": "Gd3AlVS7", "space_group": "P6_3", "property": "band gap and magnetic moments under pressure", "method": {"name": "r²SCAN, from cells of slightly less and more volume with the shape and atoms relaxed, at 0 K", "program": "dft", "known_error": "In our tests of r²SCAN on nine mostly stiff crystals without moments, the gap's dE/d ln V was on average 1.0 eV from the measured one and its dE/dP 7 meV per GPa, though a soft crystal's error per GPa can be many times that, and those tests say nothing of a magnet's slopes."}, "notes": ["The remaining notes are on the crystal's structure and ground state.", "r²SCAN can choose the wrong magnetic order, or give one to a crystal that really has none."], "caution": "Some of these results are doubtful; see the notes after them.", "values": {"gap_slope_with_pressure_meV_per_GPa": 11.8, "gap_slope_with_log_volume_eV": -0.77, "least_direct_gap_slope_with_log_volume_eV": -0.82, "log_moment_slope_with_log_volume": 0.03, "hydrostatic_bulk_modulus_GPa": 65.2}, "structure": {"cell": {"a": 9.707, "c": 6.17}, "sites": [["Gd", "6c", 0.1535, 0.3782, 0], ["Al", "2b", "1/3", "2/3", 0.4246], ["V", "2a", 0, 0, 0.3363], ["S", "2b", "1/3", "2/3", 0.786], ["S", "6c", 0.1006, 0.2347, 0.5891], ["S", "6c", 0.0925, 0.5707, 0.273]], "relaxed_in": "r²SCAN", "starting_structure": "a calculated one from the Materials Project"}, "ground_state": {"method": "r²SCAN", "program": "dft", "energy_above_hull_meV_per_atom": 0, "band_gap_eV": 1.29, "magnetic_order": "antiferromagnetic", "kind_of_order_is_decided_in_this_method": false}, "notes_on_the_results": {"notes": ["With 2% less and more volume (steps of 0.02 in ln V), and the shape and atoms relaxed, in the same magnetic order, the pressure changes by +1.36 and −1.24 GPa, which is a bulk modulus of 65.2 GPa. Each 1% of volume changes a by 0.35% and c by 0.29%.", "The r²SCAN gap changes by +12 meV when squeezed and by −19 meV when stretched, so dE/d ln V is −0.77 eV and dE/dP is 11.8 meV per GPa. The two sides differ, so that slope is rough.", "The least direct gap changes by +13 meV when squeezed and by −19 meV when stretched, so its dE/d ln V is −0.82 eV and its dE/dP is 12.5 meV per GPa.", "The integral of the spin density's size, which is 2.01 μB per atom, changes by −0.07% when squeezed and by +0.07% when stretched, so d ln m/d ln V is 0.03.", "A slope of under 1 eV in the volume is within the method's error, so even its sign is unsure.", "The remaining notes are on the crystal's structure and ground state.", "The magnetic order is undecided, since the lowest states are too close to rank with confidence.", "Without a U, the gap in r²SCAN of a compound with moments on an open d shell can be several times too narrow."]}, "run_times": {"this_property": ["r²SCAN relaxation in a fixed cell, 7 runs (24 atoms, 80 k-points, spin-polarised): from 77 s (3 steps) to 4.1 min (5 steps) on 16 vCPUs (AMD EPYC), summing to 19 min.", "r²SCAN single point with band energies, 3 runs (24 atoms, 80 k-points, spin-polarised): from 83 s (bands at 104 k-points) to 3.6 min (bands at 103 k-points) on 16 vCPUs, summing to 6.8 min.", "Together these used 6.9 vCPU-hours."]}}